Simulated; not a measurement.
{"subject": "Segregation of F as an interstitial to the coincidence interface of RuAl(110) with Ti(0001)", "series": ["Guests as interstitials at the coincidence interface of RuAl(110) with Ti(0001), in which the guest changes", "F as an interstitial at the interfaces of RuAl (CsCl type), in which the other material or the faces that meet changes"], "method": "Plane-wave PAW r²SCAN, at a cutoff of 570 eV, with no spin–orbit coupling, zero-point energy or entropy. The periodic cell has 192 sites and one guest for every 1.26 nm² of the interface, 9.9 Å from its images. Its size is fixed, and its second interface, whose atoms are held, is 12.8 Å away across the RuAl. The learned potential PET-MAD proposed forms at the interface from 66 starts. r²SCAN relaxed 7 of those forms, mostly the likeliest to be lowest. The perfect crystal, in a cell of 128 sites, was searched likewise. Throughout, the perfect crystal included, the guest is an added atom. It may prefer another sort of site, which isn't compared here. A guest beside a vacancy wasn't tried, and a large one may lie lower there. Nor was it tried on the sites of the Ti or inside that, where it may lie lower. Relaxations ran to 0.015 eV/Å, looser than the program's default, on 3 k-points with a Gaussian smearing of 0.25 eV. Each energy is a single point on 20 k-points, at a smearing of 0.15 eV, with a search for lower electronic states, extrapolated to no smearing. In those the program solves a few k-points and interpolates to the rest, which isn't its default, and the search's trials take a coarser mesh. The other cells' meshes are about as dense. The other methods are such single points on r²SCAN's lowest structures, scaled to their own volume of RuAl: PBEsol (510 eV, lengths × 0.9975) and RPBE (510 eV, lengths × 1.0131). Neighbours are an element's atoms up to 1.25 times as far as its nearest. A Bader charge is left out where the program warned that the basins are ill-defined. A segregation energy is a form's energy less that of the guest's lowest form in the perfect crystal, so a negative one means that the interface binds it. Whether the guest would dissolve or precipitate isn't tested.", "known_errors": "In our tests on 6 cases at interfaces, twice the area moved the lowest segregation energy by 0.04 eV on average (8% of the mean size, and at most 0.11 eV), and the change in the work of separation by 0.07 eV on average (8% of the mean size, and at most 0.18 eV). Harder searches on other potentials found a form over 0.05 eV lower, in the bulk or at the interface, in none of 20 random cases, and on the faces in 4 of 20. None of those tests had a compound wire or SiO2. An added guest in a conducting compound has many forms. ", "lab_check": "Too few measurements could be compared to pass or fail our segregation energies at interfaces. Against the only one, a loosely measured enthalpy at Al's interface with Al₂O₃, r²SCAN bound the guest too weakly, by 57% of the measured size.", "clean_interface": {"method": "r²SCAN", "surface_cells_of_wire_and_partner": [10, 18], "angle_between_their_shortest_lattice_vectors_deg": 5.3, "wire_strain_percent": 0, "partner_principal_strains_percent": [-2.2, -4.2], "wire_thickness_A": 12.8, "partner_thickness_A": 9.5, "wire_atoms_in_a_full_layer": 20, "wire_atoms_added_at_the_interface": 0, "wires_outer_layers": [{"atoms": 20, "spacing_from_the_partners_first_layer_A": 2.24}], "pairs_across_the_interface": {"Al-Ti": {"shortest_A": 2.73, "within_3.37_A": {"pairs_per_nm2": 25.4, "mean_A": 2.95}}, "Ru-Ti": {"shortest_A": 2.46, "within_3.67_A": {"pairs_per_nm2": 31.8, "mean_A": 2.91}}}, "work_of_separation_J_m2": 4.82, "work_of_parting_one_layer_within_the_wire_J_m2": 4.22, "found_by": "learned potentials' searches over translations and the number of the wire's formula units, with the lowest forms relaxed in r²SCAN. The orientation and termination were chosen, and the interface was kept sharp."}, "doubts": ["Some of these results are doubtful; see the notes after them."], "in_the_perfect_crystal": [{"form": "interstitial", "r²SCAN": {"nearest_site_of_the_clean_cell_A": 1.64, "guest_to_neighbours_A": {"Al": [1.89, 1.89], "Ru": [2.11, 2.12]}, "guest_Voronoi_volume_A3": 10.1, "largest_move_of_the_host_A": 0.47, "guest_Bader_charge_e": -0.96, "guest_Hirshfeld_moment_muB": 0.0}, "PBEsol": {"guest_Hirshfeld_moment_muB": 0.0}, "RPBE": {"guest_Hirshfeld_moment_muB": 0.0}}], "at_the_interface": [{"form": "interstitial, 1.6 Å from the plane, towards the Ti", "such_places_per_nm2": 0.79, "r²SCAN": {"nearest_site_of_the_clean_cell_A": 1.55, "guest_to_neighbours_A": {"Ti": [2.0, 2.0, 2.07, 2.2, 2.42]}, "guest_Voronoi_volume_A3": 11.4, "largest_move_of_the_host_A": 0.47, "guest_Hirshfeld_moment_muB": 0.0, "segregation_energy_eV": -4.07}, "PBEsol": {"guest_Hirshfeld_moment_muB": 0.0}, "RPBE": {"guest_Hirshfeld_moment_muB": 0.0}}, {"form": "interstitial, 1.6 Å from the plane, towards the Ti", "such_places_per_nm2": 0.79, "r²SCAN": {"nearest_site_of_the_clean_cell_A": 1.5, "guest_to_neighbours_A": {"Ti": [1.99, 2.04, 2.09, 2.2]}, "guest_Voronoi_volume_A3": 11.7, "largest_move_of_the_host_A": 0.51, "guest_Hirshfeld_moment_muB": 0.0, "segregation_energy_eV": -4.07}}, {"form": "interstitial, 1.5 Å from the plane, towards the Ti", "such_places_per_nm2": 0.79, "r²SCAN": {"nearest_site_of_the_clean_cell_A": 1.41, "guest_to_neighbours_A": {"Ti": [1.99, 2.02, 2.05, 2.24, 2.42]}, "guest_Voronoi_volume_A3": 11.4, "largest_move_of_the_host_A": 0.59, "guest_Hirshfeld_moment_muB": 0.0, "segregation_energy_eV": -4.0}}, {"form": "interstitial, 1.5 Å from the plane, towards the Ti", "such_places_per_nm2": 0.79, "r²SCAN": {"nearest_site_of_the_clean_cell_A": 1.38, "guest_to_neighbours_A": {"Ti": [1.99, 2.03, 2.07, 2.14]}, "guest_Voronoi_volume_A3": 11.7, "largest_move_of_the_host_A": 0.62, "guest_Hirshfeld_moment_muB": 0.01, "segregation_energy_eV": -3.95}}], "lowest_form": {"segregation_energy_eV": {"r²SCAN": -4.07, "PBEsol": -4.19, "RPBE": -3.77}, "agreement": "The methods agree on the sign. In r²SCAN, PBEsol and RPBE the interface binds the guest. They span 0.42 eV, or 10% of the largest."}, "cohesion": {"method": "The cell is parted between its two materials by 13 Å of vacuum, with a dipole correction, and relaxed. The change in the work of separation is the guest's energy on the faces less that in its lowest form at the interface (Rice and Wang's measure), so a positive one strengthens it and a negative one embrittles it. This is ideal brittle parting, with no plasticity, and it matters only as far as the guest gathers there. r²SCAN relaxed 5 of the potential's forms on the faces. The two materials stay joined at the cell's second interface.", "lab_check": "This sort missed its lab check, of the sign of a guest's effect on adhesion. With the guest in the lowest form that counted on either face, r²SCAN (in some cases r²SCAN+rVV10) had the right sign in 12 of 13 cases where it lowers a measured adhesion, and in 6 of 11 where it raises one (3 of 11 before we found values on oxides' faces unsound, and stopped counting them). With the guest kept on the wire's face those were 9 of 13 and 9 of 11. Most of the measurements are loose, and a bare face can be far more reactive than a real one.", "doubts": ["Some of these results are doubtful; see the notes after them."], "with_the_guest_on_the_face_of_the_wire": {"form": "added, 1.4 Å beyond the outermost plane of the face of RuAl", "r²SCAN": {"guest_to_neighbours_A": {"Al": [1.77], "Ru": [2.41, 2.41]}, "largest_move_of_the_host_A": 0.22, "guest_Hirshfeld_moment_muB": 0.04, "change_in_work_function_eV": 0.08, "segregation_energy_eV": -4.5}, "PBEsol": {"guest_Hirshfeld_moment_muB": 0.0}, "RPBE": {"guest_Hirshfeld_moment_muB": 0.0}, "change_in_work_of_separation_eV_per_guest": {"r²SCAN": -0.43, "PBEsol": -0.3, "RPBE": -0.67}, "at_this_coverage": {"r²SCAN": {"J_m2": -0.05, "percent_of_the_clean_work": -1.1}}, "agreement": "The methods agree on the sign. In r²SCAN, PBEsol and RPBE it lowers the work of this parting, which isn't the easiest. They span 0.37 eV, or 55% of the largest."}, "with_the_guest_on_the_face_of_the_other_material": {"form": "added, 1.3 Å beyond the outermost plane of the face of Ti", "r²SCAN": {"guest_to_neighbours_A": {"Ti": [2.07, 2.08, 2.08]}, "largest_move_of_the_host_A": 0.1, "guest_Hirshfeld_moment_muB": 0.06, "change_in_work_function_eV": -0.01, "segregation_energy_eV": -6.44}, "PBEsol": {"guest_Hirshfeld_moment_muB": 0.01}, "RPBE": {"guest_Hirshfeld_moment_muB": 0.04}, "change_in_work_of_separation_eV_per_guest": {"r²SCAN": -2.37, "PBEsol": -2.37, "RPBE": -2.57}, "at_this_coverage": {"r²SCAN": {"J_m2": -0.3, "percent_of_the_clean_work": -6.3}}, "agreement": "The methods agree on the sign. In r²SCAN, PBEsol and RPBE it lowers the work of separation of the interface. They span 0.20 eV, or 8% of the largest."}, "notes_on_the_results": {"doubts": ["In r²SCAN, PBEsol and RPBE, on the faces, the cell without the guest is magnetic, and the guest can change its moments.", "The clean RuAl parts more easily within itself, so this isn't where the joint would break, and its own atoms may also gain by staying on the other face."]}}, "structure": {"about": "The lowest form at the interface, relaxed in r²SCAN, in Å, from the guest outwards. The interface is normal to z.", "cell": [[8.948, 4.218, 0.0], [-2.983, 12.655, 0.0], [-0.149, -0.954, 22.234]], "atoms": "F 0.00 0.00 0.00; Ti 1.20 1.48 -0.60; Ti -0.99 -1.65 -0.55; Ti -0.51 0.32 1.98; Ti -1.68 1.34 -0.50; Ti 1.86 -1.50 -0.39; Ti 2.33 0.10 2.11; Ti 0.65 -2.33 2.06; Al -1.44 -0.13 -2.89; Ru 0.05 2.00 -2.61; Al 1.61 -0.07 -2.88; Ru 0.12 -2.17 -2.61; Ti -2.22 -2.07 1.92; Ti 1.22 2.82 1.91; Ti -3.49 -0.98 -0.44; Ti 3.68 0.76 -0.37; Ti -3.26 0.66 1.84; Ti -1.59 2.90 1.91; Ti -0.08 3.81 -0.40; Ti 0.32 -3.90 -0.34; Ru -2.90 1.99 -2.53; Ru 3.06 2.07 -2.50; Ru -2.90 -2.27 -2.52; Ru 3.07 -2.16 -2.50; Ti -0.70 -1.23 4.32; Ti 0.94 1.15 4.33; Ti 3.38 -2.43 1.90; Ti -2.63 -3.81 -0.45; Ti 2.83 3.68 -0.49; Ti -4.52 1.70 -0.54; Ru 0.09 -0.08 -4.87; Ti -2.91 3.91 -0.33; Ti -1.85 1.33 4.34; Ti 3.94 2.49 1.89; Ti -1.08 -4.58 1.90; Ti 2.09 -1.49 4.40; Ti 4.72 -1.90 -0.53; Ti 3.12 -4.09 -0.31; Al -1.43 4.14 -2.82; Al 1.51 4.14 -2.84; Al -4.41 -0.08 -2.86; Al -1.32 -4.30 -2.82; Al 1.61 -4.30 -2.80; Al 4.58 -0.10 -2.84; Al -1.42 2.02 -4.83; Al 1.58 2.02 -4.81; Al -1.40 -2.20 -4.81; Ti 1.74 -4.84 1.97; Al 1.60 -2.19 -4.82; Ti -3.55 -0.97 4.28; Ti -0.03 5.36 1.83; Ru -2.91 -0.09 -4.87; Ti -0.22 3.65 4.38; Ru 3.09 -0.09 -4.86; Ti 3.77 0.93 4.36; Ti -4.46 3.23 1.98; Ti 0.40 -3.87 4.42; Ti 2.59 3.45 4.33; Ti -2.40 -3.59 4.35; Ti 2.86 5.15 1.84; Ti -3.89 -4.37 1.97; Ti 1.50 6.11 -0.58; Ru 0.07 4.13 -4.86; Ti -1.41 6.25 -0.63; Ti -1.31 -6.30 -0.59; Ru 0.11 -4.30 -4.85; Ti -2.83 5.55 1.84; Ti -4.66 1.57 4.32; Ti -3.03 3.85 4.42; Al -4.40 4.13 -2.75; Ti 4.86 -1.75 4.33; Ti -0.41 0.43 6.73; Ru 0.08 6.24 -2.63; Al -4.40 2.02 -4.81; Al 4.58 -4.29 -2.74; Ti 3.21 -4.11 4.44; Ru 0.10 -6.40 -2.63; Al 4.56 2.02 -4.81; Ru -2.91 4.13 -4.81; Al 4.57 -2.19 -4.80; Ru 3.05 4.13 -4.85; Ti 0.57 -2.25 6.70; Ru -2.88 -4.30 -4.84; Al -1.40 -0.09 -6.98; Ti 2.34 0.20 6.72; Ru 3.09 -4.29 -4.81; Al 1.58 -0.09 -6.98; Ti -5.86 4.12 -0.30; Ti -2.16 -1.90 6.60; Ru 0.09 2.02 -6.92; Ru 0.09 -2.20 -6.92; Ru 3.05 6.21 -2.58; Ti -3.22 0.65 6.65; Ru -2.86 -6.37 -2.58; Ti 1.24 2.84 6.79; Ti 1.42 6.01 4.29; Ti -2.72 -6.87 1.88; Ti -1.63 3.02 6.85; Ti -1.29 -6.23 4.30; Ru -2.91 2.02 -6.93; Ru -2.89 -2.19 -6.92; Ru 3.07 2.01 -6.92; Ru 3.08 -2.19 -6.92; Ti 1.54 -6.44 4.32; Ti 3.33 -2.52 6.73; Al -1.40 6.24 -4.84; Al 1.58 6.25 -4.83; Ti 1.62 7.68 1.98; Al -1.40 -6.41 -4.83; Ti -1.15 -4.64 6.65; Ti 4.04 2.59 6.64; Al -1.42 4.13 -6.96; Al -4.40 -0.09 -6.98; Al 1.58 4.13 -6.97; Al -1.40 -4.30 -6.97; Al 1.60 -4.30 -6.95; Al 4.58 -0.09 -6.98; Ti -5.88 4.08 4.44; Ti -0.06 5.30 6.56; Ti 1.66 -4.88 6.79; Ti 2.85 5.09 6.57; Ti -4.51 3.17 6.87; Ru -0.07 -1.02 8.77; Ti -3.90 -4.36 6.64; Ru 0.09 -0.10 -9.08; Al -4.39 4.13 -6.94; Al 1.37 1.07 9.12; Al -1.61 1.07 9.11; Ru 2.94 -1.04 8.78; Ru 0.09 6.24 -6.93; Ru -3.06 -1.04 8.75; Al -1.42 2.01 -9.02; Al 4.57 -4.31 -6.94; Al 1.58 2.01 -9.02; Al -1.40 -2.20 -9.02; Ru -0.10 3.14 8.86; Al 1.59 -2.20 -9.02; Ru 0.09 -6.41 -6.93; Ru -2.90 -0.10 -9.08; Ru 3.08 -0.09 -9.07; Ti 4.53 -5.09 6.86; Al -1.54 -3.15 9.07; Ti 0.02 -7.17 6.60; Al 1.49 -3.15 9.11; Ru 2.88 3.12 8.80; Ru 3.07 6.24 -6.93; Ru -2.89 -6.41 -6.92; Ru -3.05 3.16 8.89; Ru 0.09 4.12 -9.06; Ru 0.10 -4.31 -9.07; Ti -2.84 -6.97 6.69; Ru 3.07 8.35 -4.79; Al 4.39 1.06 9.08; Al -4.58 1.05 9.06; Ru -0.02 -5.22 8.78; Al -4.40 2.02 -9.03; Al 4.57 2.01 -9.02; Al 4.58 -2.20 -9.02; Ru -2.90 4.13 -9.05; Ru 3.07 4.12 -9.07; Ru -2.88 -4.31 -9.08; Ru 3.08 -4.31 -9.05; Al 1.42 5.27 9.02; Al -1.53 5.29 9.03; Al 4.48 -3.17 9.11; Ru -3.02 -5.28 8.74; Ru 2.96 -5.24 8.86; Al -1.39 6.24 -9.03; Al 1.58 6.23 -9.04; Al -1.39 -6.42 -9.02; Ru -0.08 1.06 11.11; Al 1.43 -1.05 11.05; Al -1.57 -1.05 11.04; Ru 2.92 1.06 11.10; Ru -0.05 -3.16 11.09; Ru -3.07 1.05 11.09; Al 1.42 3.17 11.06; Al -1.56 3.17 11.09; Al -1.50 -7.38 9.07; Ru -3.04 -3.16 11.08; Ru 2.94 -3.15 11.11; Ru 2.95 7.39 8.89; Al 4.43 -1.04 11.04; Al -4.55 -1.05 11.04; Ru -0.06 5.28 11.06; Al -1.53 -5.26 11.04; Al 1.44 -5.26 11.06; Al -4.53 3.17 11.10; Ru 2.91 5.27 11.07; Ru 3.07 8.34 -9.05; Al 4.42 -5.27 11.09; Ru -0.04 -7.36 11.08; Ru -3.02 -7.37 11.10"}, "notes_on_the_results": {"doubts": ["A form at the interface that relaxed about 0.6 eV lower isn't counted, since in it the guest had moved into a grain.", "In its lowest form at the interface the guest has slipped into or just under the first layer of the Ti, and deeper places there may be lower still."]}, "run_times": ["relaxations with the learned potential PET-MAD, which propose the guest's sites, 4 runs (128 to 192 atoms): 161 to 662 s each on 16 vCPUs (AMD EPYC).", "r²SCAN relaxation, 9 runs (128 to 129 atoms): 159 to 689 s each on 8 vCPUs (AMD EPYC).", "r²SCAN single point, with a search for lower electronic states, in the DFT code, 8 runs (128 to 193 atoms): 35 to 170 s each on one H100.", "r²SCAN single point, with a search for lower electronic states, in the DFT code (129 atoms): 74 s on one H200.", "PBEsol stresses of the perfect crystal, for its lattice, in the DFT code (2 atoms): 5 s on 16 vCPUs (AMD EPYC).", "PBEsol single point, with a search for lower electronic states, in the DFT code, 2 runs (128 to 129 atoms): 20 to 36 s each on one H200.", "RPBE stresses of the perfect crystal, for its lattice, in the DFT code (2 atoms): 5 s on 16 vCPUs (AMD EPYC).", "RPBE single point, with a search for lower electronic states, in the DFT code, 7 runs (128 to 193 atoms): 22 to 65 s each on one H100.", "r²SCAN relaxation, 12 runs (192 to 193 atoms): 390 to 1,360 s each on 16 vCPUs (AMD EPYC, AMD EPYC 9755, Intel Xeon, Intel Xeon 6975P-C).", "r²SCAN single point, with a search for lower electronic states, in the DFT code (192 atoms): 1,564 s on 32 vCPUs (AMD EPYC 9755).", "PBEsol single point, with a search for lower electronic states, in the DFT code, 4 runs (192 to 193 atoms): 49 to 73 s each on one H100.", "PBEsol single point, with a search for lower electronic states, in the DFT code (192 atoms): 772 s on 16 vCPUs (Intel Xeon).", "r²SCAN relaxation, in which at least one calculation stopped for want of memory, 2 runs: 542 to 779 s each on 16 vCPUs (AMD EPYC, Intel Xeon).", "r²SCAN relaxation, 7 runs (192 to 193 atoms): 46 to 63 s each on one H100."]}